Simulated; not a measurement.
{"formula": "RuMo2Se4", "space_group": "P-1", "property": "relaxed structure and formation energy", "method": {"name": "r²SCAN", "program": "dft", "known_error": "On compounds other than oxides and halides in our tests, it missed measured formation enthalpies by 0.06 eV per atom and volumes by 1.6% on average. Its competing phases and elements may have used any of our builds. Put on one zero, their energies agreed within 0.13 meV per atom in nine of ten, but about one magnetic run in fifty ended in another state."}, "notes": ["A learned potential took the relaxation's first steps, and DFT finished it. No distortion of lower symmetry was looked for, except any that an order of spins or orbitals brings, so the crystal may be unstable against one.", "The hull is built from a list of measured and predicted phases of these elements, in the same method. Most of those were relaxed by a learned potential and then loosely by DFT, which in a few left the potential's cell as it was.", "In our tests the cohesive energies of 22 transition metals missed by 0.4 eV per atom on average, and a compound carries its elements' errors in proportion.", "A label such as Ru1 counts that element's sites, in the structure's order.", "The formation energy is relative to hcp Ru, bcc Mo and trigonal Se.", "The relaxed crystal is itself among the listed phases, one from the Materials Project."], "values": {"formation_energy_eV_per_atom": -0.672, "energy_above_hull_meV_per_atom": 0, "cohesive_energy_eV_per_atom": 4.62, "band_gap_eV": 0.71, "gap_is_direct": true, "least_direct_gap_eV": 0.71, "density_g_per_cm3": 6.65, "volume_Å3_per_atom": 21.72, "magnetic_order": "none", "dimensions_of_bonding": 3, "is_polar": false, "nearest_neighbours_Å": {"Ru–Se": 2.47, "Mo–Se": 2.51}, "neighbours": {"Ru1 and Ru2": "5 Se at 2.47 to 2.66 Å and 4 Mo at 2.66 to 2.71 Å", "Mo1, Mo2, Mo3 and Mo4": "5 Se at 2.51 to 2.67 Å, 2 Mo at 2.61 to 2.66 Å and 2 Ru at 2.66 to 2.71 Å", "Se1 and Se3": "1 Ru at 2.54 Å and 3 Mo at 2.54 to 2.65 Å", "Se2 and Se4": "2 Ru at 2.50 to 2.66 Å and 2 Mo at 2.55 to 2.64 Å", "Se5 and Se6": "1 Ru at 2.47 to 2.48 Å and 2 Mo at 2.51 to 2.53 Å", "Se7 and Se8": "1 Ru at 2.49 to 2.50 Å and 3 Mo at 2.54 to 2.67 Å"}, "shortest_distances_of_other_pairs_Å": {"Ru–Ru": 3.88}, "lowest_mixture_of_other_formulas": [{"formula": "MoSe2", "space_group": "R3m", "share_of_atoms": 0.857, "formation_energy_eV_per_atom": -0.749, "structure_is_from": "the Materials Project"}, {"formula": "Ru", "share_of_atoms": 0.143}], "energy_above_that_mixture_meV_per_atom": -31}, "measured": ["Measured on Mo4Ru2Se8 (Chevrel phase, R-3): band gap 1.3 eV."], "structure": {"cell": {"a": 6.708, "b": 9.285, "c": 9.807, "alpha": 90.03, "beta": 90.82, "gamma": 95.23}, "sites": [["Ru", "2i", 0.0503, 0.3204, 0.4107], ["Ru", "2i", 0.0896, 0.1063, 0.8383], ["Mo", "2i", 0.0416, 0.827, 0.915], ["Mo", "2i", 0.0833, 0.6058, 0.3478], ["Mo", "2i", 0.263, 0.5214, 0.5671], ["Mo", "2i", 0.2631, 0.0191, 0.0675], ["Se", "2i", 0.1214, 0.5817, 0.7979], ["Se", "2i", 0.1286, 0.0712, 0.3023], ["Se", "2i", 0.2144, 0.7532, 0.1326], ["Se", "2i", 0.2335, 0.2496, 0.6208], ["Se", "2i", 0.2767, 0.7848, 0.5049], ["Se", "2i", 0.2871, 0.2804, 0.9907], ["Se", "2i", 0.3688, 0.4466, 0.3232], ["Se", "2i", 0.3694, 0.9479, 0.8232]], "relaxed_in": "r²SCAN", "before_relaxation": {"source": "a calculated one from the Alexandria database", "space_group": "P-1", "cell": {"a": 6.725, "b": 9.33, "c": 9.804, "alpha": 90.05, "beta": 90.8, "gamma": 94.89}, "sites": [["Ru", "2i", 0.0505, 0.3195, 0.4085], ["Ru", "2i", 0.0886, 0.1078, 0.8367], ["Mo", "2i", 0.0418, 0.8258, 0.9125], ["Mo", "2i", 0.0823, 0.6074, 0.3458], ["Mo", "2i", 0.2664, 0.5207, 0.5668], ["Mo", "2i", 0.2667, 0.0183, 0.0673], ["Se", "2i", 0.1242, 0.5793, 0.7993], ["Se", "2i", 0.1314, 0.0687, 0.3038], ["Se", "2i", 0.2178, 0.7524, 0.1305], ["Se", "2i", 0.2369, 0.2488, 0.6188], ["Se", "2i", 0.2768, 0.7846, 0.5051], ["Se", "2i", 0.287, 0.2802, 0.9911], ["Se", "2i", 0.3679, 0.4466, 0.3201], ["Se", "2i", 0.3684, 0.9476, 0.82]]}}, "notes_on_the_results": {"notes": ["Through its 5 Se, each Ru shares edges with 5 Mo, and corners with 2 Ru (Ru–Se–Ru 129 to 130°) and 2 Mo. Through their 5 Se, Mo1 and Mo2 each share edges with 3 Ru and 2 Mo, and corners with 4 Mo (Mo–Se–Mo 129 to 136°). Through their 5 Se, Mo3 and Mo4 each share edges with 2 Ru and 3 Mo, and corners with 2 Ru and 2 Mo (Mo–Se–Mo 129 to 136°).", "No moments survive from a start with parallel spins.", "The band gap is direct, at Γ.", "At its size, the gap in r²SCAN is typically 20 to 40% too narrow, by our tests, and can be under half the real one."]}, "run_times": {"relaxation_and_ground_state": ["The learned potential PET-MAD, first guess at the structure, which DFT may not use (28 atoms): 12 s on 4 vCPUs (AMD EPYC).", "r²SCAN single point, 2 runs (28 atoms): 19 s (20 k-points, spin-polarised) and 68 s (64 k-points) on 16 vCPUs.", "r²SCAN relaxation (28 atoms, 40 k-points, 6 steps): 73 s on 16 vCPUs (Intel Xeon).", "r²SCAN single point with band energies, 3 runs (28 atoms, 40 k-points): from 42 s (bands at 15 k-points) to 75 s (bands at 128 k-points) on 16 vCPUs (Intel Xeon), summing to 2.7 min.", "Together these used 87 vCPU-minutes."]}}